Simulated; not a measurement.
{"formula": "Zn2Ti3O8", "space_group": "C2/m", "property": "dielectric response", "method": {"name": "r²SCAN perturbation theory, at 0 K", "program": "dft", "known_error": "In our tests against measurements, in r²SCAN, electronic permittivities over 5, in transition metals' compounds, were typically 16% too high (12 crystals), and static ones over 40 were from 6 to 130% too high, the largest worst (8, mostly measured at room temperature)."}, "notes": ["The indices and the reflectance, at normal incidence, hold well below the gap and above the vibrations, and the polarisability is by Clausius and Mossotti's relation. A single permittivity is a mean over directions, and the single index and the reflectance follow from the mean electronic permittivity. The principal indices are listed lowest first, and the birefringence is their spread.", "Tensors have x along a and y in the plane of a and b, and a Born tensor is that of the atom at its site's listed position, with a row for each direction of the field. An element's sites are numbered in the structure's order.", "The listed frequencies are harmonic, at Γ and transverse, with each degenerate set given once. Stability away from Γ wasn't calculated.", "The remaining notes are on the crystal's structure and ground state.", "The gap in r²SCAN is typically 20 to 30% too narrow, by our tests."], "caution": "The crystal's structure or ground state is in some doubt; see the notes after the results.", "values": {"static_permittivity": 60.9, "electronic_permittivity": 5.14, "ionic_permittivity": 55.8, "refractive_index": 2.27, "principal_refractive_indices": [2.004, 2.375, 2.401], "birefringence": 0.397, "reflectance_below_the_gap": 0.15, "electronic_polarisability_Å3_per_formula_unit": 20.0, "static_permittivity_tensor": [[51.3, 0, -58.0], [0, 38.5, 0], [-58.0, 0, 92.9]], "electronic_permittivity_tensor": [[4.45, 0, -0.75], [0, 5.64, 0], [-0.75, 0, 5.33]], "born_charges_e": [{"site": "Zn", "mean": 2.43, "tensor": [[2.56, 0, 0.21], [0, 2.22, 0], [0.3, 0, 2.5]]}, {"site": "Ti1", "mean": 5.63, "tensor": [[5.13, 0, -1.33], [0, 6.45, 0], [-3.01, 0, 5.33]]}, {"site": "Ti2", "mean": 5.04, "tensor": [[3.38, 0, -1.57], [0, 6.2, 0], [-0.84, 0, 5.54]]}, {"site": "O1", "mean": -2.65, "tensor": [[-2.33, 0, 0.1], [0, -2.73, 0], [0.17, 0, -2.88]]}, {"site": "O2", "mean": -2.41, "tensor": [[-2.4, 0, 0.45], [0, -3.54, 0], [0.53, 0, -1.28]]}, {"site": "O3", "mean": -2.61, "tensor": [[-1.89, -0.86, 0.74], [-1.02, -2.68, 0.34], [0.67, 0.33, -3.27]]}], "infrared_active_frequencies_cm-1": [69, 155, 165, 204, 215, 258, 294, 348, 361, 370, 443, 445, 467, 536, 542, 593, 650, 668], "permittivity_that_each_adds": [27.6, 1.26, 1.86, 13.4, 0.2, 6.87, 1.94, 0.34, 0.4, 0.0, 0.11, 0.35, 0.13, 0.1, 0.79, 0.25, 0.03, 0.04], "other_optical_frequencies_cm-1": [80, 135, 152, 191, 211, 290, 339, 381, 411, 417, 435, 453, 477, 534, 584, 584, 684, 716], "highest_polar_longitudinal_frequency_cm-1": 751}, "structure": {"cell": {"a": 11.448, "b": 5.997, "c": 5.074, "beta": 124.07}, "sites": [["Zn", "4i", 0.3157, 0, 0.7854], ["Ti", "2a", 0, 0, 0], ["Ti", "4h", 0, 0.2661, 0.5], ["O", "4i", 0.1112, 0, 0.4728], ["O", "4i", 0.3898, 0, 0.5052], ["O", "8j", 0.1062, 0.2319, 0.9551]], "relaxed_in": "r²SCAN", "starting_structure": "a calculated one from the Materials Project"}, "ground_state": {"method": "r²SCAN", "program": "dft", "energy_above_hull_meV_per_atom": 47, "magnetic_order": "none"}, "notes_on_the_results": {"notes": ["Of the 55.8 that the ions add to the mean permittivity, 27.6 comes from the vibration at 69 cm⁻¹ (kinetic energy 90% Ti), 13.4 from that at 204 cm⁻¹ (67% O and 24% Ti) and 6.87 from that at 258 cm⁻¹ (64% O, 23% Zn and 13% Ti). The polar vibrations' mean frequency, weighted by what each adds and taken over inverse squares, is 94 cm⁻¹.", "The lowest optical vibration's kinetic energy is 90% Ti, and the highest one's 97% O.", "The structure's symmetry forbids piezoelectricity.", "The remaining notes are on the crystal's structure and ground state.", "The crystal's relaxation moved far from the starting structure.", "The crystal lies 47 meV per atom above another structure of this formula, one from the Materials Project in space group P4_332."]}, "run_times": {"this_property": ["r²SCAN DFPT Γ-point phonons, permittivity and Born charges with their ground state (13 atoms, 120 k-points, further k-points of its own for the field's response): 27 s on 16 vCPUs (AMD EPYC).", "r²SCAN DFPT Γ-point phonons with their ground state (13 atoms, 432 k-points): 57 s on 16 vCPUs (AMD EPYC).", "Together these used 22 vCPU-minutes."]}}